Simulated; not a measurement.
{"property": "adsorption energy", "adsorbate": "WCl5", "adsorbate_name": "tungsten pentachloride", "adsorbate_formula": "Cl5W", "surface": "bare hexagonal La₂O₃(0001)", "series": ["Adsorption of compounds of W on bare hexagonal La₂O₃(0001), changing the ligands", "Adsorption of the compounds MCl5 on bare hexagonal La₂O₃(0001), changing the central atom M", "Adsorption of WCl5 on bare oxides, changing the oxide"], "definition": "The energy of the slab with one adsorbate, less those of the relaxed clean slab and the free adsorbate, so that a negative one means binding. It has no zero-point, thermal or spin–orbit term.", "method": "Plane-wave PAW DFT, with a dipole correction and Gaussian smearing of 0.01 eV, extrapolated to none. r²SCAN+rVV10 relaxed the slabs at a cutoff of 570 eV with the Γ point. rev-vdW-DF2, RPBE-D3, HSE06-D3 and ωB97M-V are self-consistent single points on those structures, at 510 eV (570 for ωB97M-V). D3 is the dftd3 library's, with zero damping for RPBE and Becke–Johnson damping for HSE06. The free adsorbate is in a box, at Γ. The DFT code's cutoffs are the middle of a smooth edge, and its single points have its search for lower electronic states. Its runs with the adsorbate are spin-polarised, with the total moment held.", "slab": "The slab was cut from the bulk crystal, with 2 layers of five planes, of which the lowest is held. Its back is bare and relaxed. Its cell has 54 O and 36 La, and one adsorbate on one side, which is 0.83 per nm².", "search": "The learned potential PET-MAD with D3 and another learned potential proposed poses from 208 starts and 48 further moves. DFT took a few steps in 6 trials, and went on to relax 3. The search was for the whole molecule, and didn't look for its reactions, whose products may lie much lower. Starts were put in contact, so a barrier may lie between the gas and a structure here.", "known_errors": "Against 25 measured energies of small molecules on bare MgO, TiO₂ and ZnO, r²SCAN+rVV10 passed our check. It missed them by 0.12 eV on average (20% of their mean), always binding too strongly, and changes between like cases by 0.08 eV (23%). The other methods' errors in the energies were 9% in rev-vdW-DF2, 17% in RPBE-D3, 24% in HSE06-D3 and 19% in ωB97M-V. None of those adsorbates had Cl or W, so this case counts as unchecked. In 76 adsorptions of molecules on silicon and, less often, its oxide and nitride, mostly weak ones, the mean differences from our values corrected to CCSD(T) were 8% (0.05 eV) for r²SCAN+rVV10, 10% for rev-vdW-DF2, 12% for ωB97M-V, 15% for RPBE-D3 and 17% for HSE06-D3. In 70 random cases, two searches that were at least as thorough as this one differed by over 0.05 eV in five (by up to 1.2 eV, or about 50%), and in a sixth only one of them found a minimum with the molecule whole. So a lower structure is missed in a few per cent or more. In 25 cases, 1.3 to 2 times the area moved the energy by 0.02 eV on average (1%), and 0.19 at most. In 27 cases on nine crystalline faces, a slab half as thick again moved it by 0.01 eV on average (1%) and 0.08 at most, but on rutile TiO₂(110) the thickness moved it by up to 0.3 eV (12%).", "adsorption_energy_eV": {"r²SCAN+rVV10": -3.77, "rev-vdW-DF2": -3.2, "RPBE-D3": -2.82, "HSE06-D3": -4.24, "ωB97M-V": -3.91}, "agreement": "The 5 functionals agree on the sign. They span 1.42 eV, or 38% of r²SCAN+rVV10's value.", "log10_of_the_desorption_rate_per_s": {"about": "Only an estimate, which takes the binding energy for the barrier. Its prefactor of 1e16 per second is assumed, and could be off by two or three powers of ten. Each 0.1 eV of error in the energy is about another, and r²SCAN+rVV10 mostly binds too strongly, so the true rate is probably higher, and may lie outside the range. A reaction may come first.", "150 °C": {"r²SCAN+rVV10": -29, "range_over_the_functionals": [-34, -18]}, "300 °C": {"r²SCAN+rVV10": -17, "range_over_the_functionals": [-21, -9]}}, "in_r²SCAN+rVV10": {"geometry": {"about": "A bond here is a distance within 0.4 Å of the sum of two covalent radii, or 0.3 Å with H.", "binding": "Its W is bonded to 1 O of the surface; 2 of its Cl are each bonded to 2 La of the surface; 2 of its Cl are each bonded to 1 La of the surface.", "bonds_to_the_surface": {"adsorbate W (which had bonds to 5 Cl) to surface O (which had bonds to 3 La)": {"ang": [1.82], "bond_index_ICOBI": [1.22]}, "adsorbate Cl (which had bonds to 1 W) to surface La (which had bonds to 6 O)": {"ang": [3.13, 3.13, 3.19, 3.19, 3.43, 3.43], "bond_index_ICOBI": [0.24, 0.24, 0.22, 0.21, null, null]}}, "height_of_its_lowest_Cl_over_the_outermost_O_ang": 2.04, "its_most_changed_bonds_free_and_adsorbed_ang": {"W–Cl": [[2.225, 2.456], [2.309, 2.452], [2.234, 2.336], [2.237, 2.293]]}, "largest_move_in_the_slab_but_for_H_ang": {"O": 0.65}, "shortest_distance_to_its_periodic_images_ang": 7.35}, "parts_of_the_energy_eV": {"straining_the_slab": 1.74, "straining_the_adsorbate": 1.31, "joining_the_two_in_those_shapes": -6.82}, "rVV10's_term_within_the_whole_eV": -0.62, "bader_charges_e": {"net_on_the_adsorbate's_atoms": -0.49, "at_its_closest_bonds_before_and_after": {"adsorbate W (which had bonds to 5 Cl)": [2.25, 2.42], "surface O (which had bonds to 3 La)": [-1.38, -1.17], "adsorbate Cl (which had bonds to 1 W)": [-0.42, -0.65], "surface La (which had bonds to 6 O)": [2.09, 2.1]}}, "dipole_of_the_free_adsorbate_debye": 0.58, "shift_of_the_vacuum_level_on_adsorption_eV": 1.04, "moments_muB": {"free_adsorbate": 1.0, "clean_slab": 0.0, "slab_with_the_adsorbate": 1.0, "of_which_on_the_adsorbate_by_hirshfeld": 1.0}, "vibrations": {"about": "Harmonic and unscaled. The slab is fixed but for atoms bonded to the adsorbate (unless 6.5 or more times as heavy as their partner), so some modes are partly the slab's. The zero-point change is with all of it fixed. The adsorbed list has only modes with over 12% of their kinetic energy on the adsorbate, so it may lack the W–O stretching against the surface, in which mostly the slab's lighter atom moves. Modes against the surface are rough, and those under 100 cm⁻¹ aren't listed.", "free_per_cm": [420, 410, 390, 362, 335, 188, 169, 166, 143, 108], "adsorbed_per_cm": [380, 362, 348, 338, 329, 271, 264, 189, 186, 170, 170, 168, 165, 152, 146, 143, 142, 135, 132, 129, 121, 120, 104], "change_of_zero_point_energy_on_adsorption_eV": 0.02}, "structure": {"about": "In Å, from the slab's nearest atom, with z along the outward normal.", "cell_ang": [[11.786, 0.0, 0.0], [-5.893, 10.207, 0.0], [0.0, 0.0, 31.0]], "adsorbate": ["W -0.15 -0.09 1.81", "Cl 2.07 -0.76 2.06", "Cl -0.80 -2.42 1.42", "Cl -2.50 0.51 1.43", "Cl -0.68 -0.40 4.02", "Cl 0.37 2.17 2.07"], "nearest_atoms_of_the_slab": ["O 0.00 0.00 0.00", "O -4.05 -0.06 -1.17", "O -2.08 -3.48 -1.18", "La -2.04 -1.17 -1.17", "La 2.01 -1.24 -1.09", "La -0.07 2.36 -1.09", "O 1.92 3.41 -0.59", "O 3.91 -0.04 -0.60", "La -0.02 -4.61 -1.10", "La -4.00 2.29 -1.10", "O 1.93 -3.49 -0.56", "O -2.06 3.41 -0.58"]}}, "orbital_levels_from_the_vacuum_eV": {"about": "A thin slab's edges differ from a thick crystal's, and may be those of either face. An empty level within 1.2 eV of the vacuum is left out.", "r²SCAN+rVV10": {"clean_slab_over_the_whole_zone": {"highest_filled": -5.74, "lowest_empty": -1.34}, "free_adsorbate": {"highest_filled": -5.87, "lowest_empty": -5.34}, "clean_slab_on_the_mesh": {"highest_filled": -5.81, "lowest_empty": -1.34}, "with_the_adsorbate_on_the_mesh": {"highest_filled": -6.11, "lowest_empty": -4.79, "shares_of_those_on_the_adsorbate": [0.95, 0.82]}}, "HSE06": {"clean_slab_over_the_whole_zone": {"highest_filled": -6.36}, "free_adsorbate": {"highest_filled": -6.64, "lowest_empty": -5.09}, "clean_slab_on_the_mesh": {"highest_filled": -6.44}, "with_the_adsorbate_on_the_mesh": {"highest_filled": -6.85, "lowest_empty": -4.46, "shares_of_those_on_the_adsorbate": [0.95, 0.82]}}}, "runs_below": "They are those on the slab with its adsorbate, and any that ran out of memory. The references' had like inputs, and are left out with their warnings. The first steps were stopped after six on purpose, which the DFT code can call a failure.", "run_times": ["relaxations with a learned potential, and not DFT (96 atoms): 10 s on one shared H100.", "search for poses with the learned potential PET-MAD-S 1.6.0 and D3 (96 atoms): 1,099 s on 16 vCPUs (AMD EPYC).", "r²SCAN+rVV10 first steps from several poses in the DFT code, 2 runs (96 atoms): 515 to 618 s each on 8 vCPUs (AMD EPYC, Intel Xeon).", "r²SCAN+rVV10 relaxation, 2 runs (96 atoms): 257 to 348 s each on 8 vCPUs (AMD EPYC, Intel Xeon).", "r²SCAN+rVV10 forces at displaced structures, for vibrations, in the DFT code (96 atoms): 3,660 s on 8 vCPUs (AMD EPYC).", "r²SCAN+rVV10 single point (96 atoms): 365 s on 8 vCPUs (AMD EPYC).", "rev-vdW-DF2 and RPBE single points (96 atoms): 237 s on 8 vCPUs (AMD EPYC).", "HSE06 single point (96 atoms): 1,790 s on 8 vCPUs (Intel Xeon).", "run in the DFT code that needed more memory: 2,532 s on 8 vCPUs (Intel Xeon).", "ωB97M-V single point (96 atoms): 2,337 s on 16 vCPUs (AMD EPYC)."]}